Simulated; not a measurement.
{"formula": "ZnInON", "space_group": "Pca2_1", "property": "spontaneous polarisation and its reversal", "method": {"name": "r²SCAN, by the Berry phase along a path from a relaxed non-polar structure, at 0 K", "program": "The DFT code, with our own scripts for that structure, the path, the branch and the barrier", "known_error": "In our tests on 22 ferroelectric phases, the polarisation at 0 K was typically 28% from the one measured at finite temperature and usually too high, by half or more in all five with barriers under 5 meV per atom. At worst it was 6.6 times the measured one in SrBi₂Ta₂O₉ and 3.5 times in Sn₂P₂S₆, or 1.9 and 2.3 times other published values, which we took up only after seeing those misses. No measurement tests the barrier or the field."}, "notes": ["The polarisation is the change from the reference, a non-polar structure halfway to the reversed crystal, on the one branch that the Berry phase follows over 7 points of a path from there to the crystal, which are interpolated and not relaxed. It is the charge that this route carries, and one that moves other atoms, or turns whole molecules, can give another size or the opposite sign.", "The reference was relaxed with its symmetry held, and is given with its own axes, origin and order of sites.", "The shifts of the crystal's sites run from the reference to the crystal, and are measured from the mean of the O atoms.", "The reference is the top of the path. Another route could be easier.", "The ideal field comes from the path's steepest slope of the energy against the polarisation, with the whole crystal turning over at once. Real crystals switch at far lower fields, by moving the walls between domains, if they don't break down first.", "Of six far references that were found, DFT was given only the two that a learned potential, PET-OMat, chose after relaxing each itself. No value here is the potential's.", "The remaining notes are on the crystal's structure and ground state.", "The gap of an oxide of Zn, Cd, In or tetravalent Sn in r²SCAN is often half the real one."], "caution": "Some of these results are doubtful; see the notes after them.", "structure": {"cell": {"a": 5.875, "b": 6.817, "c": 5.464}, "sites": [["Zn", "4a", 0.0842, 0.1222, 0], ["In", "4a", 0.0801, 0.6324, 0.0019], ["O", "4a", 0.0925, 0.1096, 0.6263], ["N", "4a", 0.0721, 0.6387, 0.6116]], "relaxed_in": "r²SCAN", "starting_structure": "a calculated one from the Open Quantum Materials Database"}, "values": {"spontaneous_polarisation_μC_per_cm2": 94.2, "switching_barrier_upper_bound_meV_per_atom": 60.2, "polar_well_depth_upper_bound_meV_per_atom": 60.2, "ideal_switching_field_upper_bound_MV_per_cm": 17.4, "its_components_along_the_axes_μC_per_cm2": {"c": -94.2}, "quanta_between_branches_μC_per_cm2": {"c": 40.0}, "shifts_along_the_polarisation_Å": {"Zn": 0.69, "In": 0.68, "O": 0.0, "N": 0.08}, "reference_band_gap_eV": 0.43, "reference_energy_above_the_crystal_meV_per_atom": 60.2, "reference_structure": {"space_group": "Pbcm", "cell": {"a": 7.203, "b": 6.154, "c": 4.707}, "sites": [["Zn", "4d", 0.12, 0.0852, 0.25], ["In", "4d", 0.3655, 0.5769, 0.25], ["O", "4d", 0.1077, 0.4062, 0.25], ["N", "4d", 0.3608, 0.9288, 0.25]]}}, "ground_state": {"method": "r²SCAN", "program": "dft", "energy_above_hull_meV_per_atom": 33, "magnetic_order": "none"}, "notes_on_the_results": {"notes": ["The path has a gap at every point that was calculated.", "The search went on to far references, which take a large shear, or a shift of over 1.2 Å for some atom or 0.56 Å as a root mean square. Their paths' values are printed only for comparison, since a real crystal may well not switch by so long a route.", "A far one, in space group P4/nmm, lies 118 meV per atom above the crystal. Its unrelaxed path's barrier is 174 meV per atom, and it carries 94.2 μC/cm².", "A far one, in space group Pmma, lies 133 meV per atom above the crystal. Its unrelaxed path's barrier is 288 meV per atom, and it carries 94.2 μC/cm²."]}, "run_times": {"this_property": ["r²SCAN relaxation, 5 runs (16 atoms): from 7 s (90 k-points, 2 steps) to 15 s (96 k-points, 12 steps) on 16 vCPUs (AMD EPYC), summing to 57 s.", "r²SCAN relaxation (16 atoms, 100 k-points, 4 steps): 14 s on 4 vCPUs (AMD EPYC).", "r²SCAN single point, 4 runs: from 9 s (8 atoms, 384 k-points) to 19 s (16 atoms, 200 k-points) on 4 vCPUs (AMD EPYC), summing to 55 s.", "r²SCAN single point with band energies, 2 runs (16 atoms): 9 s (120 k-points, bands at 136 k-points) and 13 s (128 k-points, bands at 116 k-points) on 16 vCPUs (AMD EPYC).", "r²SCAN single point with band energies, 5 runs: from 5 s (8 atoms, 256 k-points, bands at 14 k-points) to 18 s (16 atoms, 120 k-points, bands at 18 k-points) on 4 vCPUs (AMD EPYC), summing to 60 s.", "r²SCAN single point with Berry-phase polarisation, 20 runs (16 atoms): from 28 s (245 k-points) to 2.6 min (240 k-points) on 4 vCPUs (AMD EPYC), summing to 35 min.", "r²SCAN single point with Berry-phase polarisation, 9 runs (16 atoms, 210 k-points): 31 to 66 s each on 16 vCPUs (AMD EPYC), summing to 5.8 min.", "The learned potential PET-OMat, screening of polarisation-switching paths (16 atoms, 6 paths): 24 s on 4 vCPUs (Intel Xeon).", "Together these used 4.4 vCPU-hours."]}}